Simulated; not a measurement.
{"formula": "Ba2Ca4Rh", "space_group": "I4/mmm", "property": "orbital make-up of the electronic states", "method": {"name": "r²SCAN, with Löwdin's projections of the states", "program": "our DFT code", "known_error": "In our tests on 61 crystals, our DFT code and VASP agreed within 0.05 eV on a centre and 1 point on a share nine times in ten, but another choice of orbitals often changes a share by 10 to 60% of itself, and typically moves a centre by 0.1 eV, or by 0.3 for an early metal's d and 0.7 for a metal's p."}, "notes": ["Our DFT code projects the states on free atoms' orbitals, made orthogonal by Löwdin's method, and our own script averages over energy, so counts and shares are approximate.", "The remaining notes are on the crystal's structure and ground state.", "r²SCAN can give a metal moments that are too large, or that the real one lacks, and can choose the wrong order."], "caution": "Some of these results are doubtful; see the notes after them.", "values": {"filled_shells": null, "shares_at_the_fermi_level_percent": null}, "structure": {"cell": {"a": 5.63, "c": 20.886}, "sites": [["Ba", "4e", 0, 0, 0.3301], ["Ca", "4c", 0, 0.5, 0], ["Ca", "4e", 0, 0, 0.1279], ["Rh", "2a", 0, 0, 0]], "relaxed_in": "r²SCAN", "starting_structure": "a calculated one from the Alexandria database"}, "ground_state": {"method": "r²SCAN", "program": "our DFT code", "energy_above_hull_meV_per_atom": 82, "magnetic_order": "ferromagnetic"}, "notes_on_the_results": {"notes": ["A run for this analysis departs from the ground state's: a moment differs by 0.64 μB. So one of the two isn't converged, or they are in different states. For that reason its figures, which follow, don't count as the crystal's values. Filled states per atom, of the shells that this analysis covers, with their centre, and in brackets their mean energies around the 10% and the 90% mark: Ba 5p, 6.0 electrons at −14.96 eV (−15.00 to −14.93); Rh 4d, 9.2 electrons at −2.12 eV (−2.27 to −1.72). Energies are from the Fermi level, and states are counted down to −12 eV, or −17 for Ba 5p. A shell may have gaps between its marks, and a little weight in a distant band can pull either one far out.", "A run for this analysis departs from the ground state's: a moment differs by 0.64 μB. So one of the two isn't converged, or they are in different states. For that reason its figures, which follow, don't count as the crystal's values. States at the Fermi level, per eV and per atom of each element: Ba 5d 0.642, Ca 3d 0.308 and Rh 4d 0.043. So the states there are 35% Ba 5d, 34% Ca 3d, 1% Rh 4d and 30% in other orbitals. The d shells of Ba and Ca are wide enough to take in part of their neighbours' states, so their shares can be too high. All the states, of both spins, per eV and atom: 0.522 at the Fermi level. Below it they average 0.841 over 0.3 eV and 0.709 over 1.5 eV, and above it 0.993 and 1.368. Averaged over about 0.1 eV, the curve that gives those means has 0.966 at its own Fermi level, so the figures at the Fermi level depend much on how the states are smeared and sampled. Within 1.5 eV of the Fermi level, and averaged over about 0.1 eV, that density is highest (1.93) at +0.70 eV. It is lowest (0.51) at −0.95 eV."]}, "run_times": {"this_property": ["Our DFT code, r²SCAN single point with density of states, 8 runs (7 atoms, 12×12×12 k-mesh for the density of states, spin-polarised): from 42 s (7×7×7 k-mesh) to 2.6 min (10×10×10 k-mesh) on 16 vCPUs, summing to 12 min.", "Of these, the runs added for the analysis of the shells (methods run: r²SCAN) used 1.8 vCPU-hours.", "Of these, the runs added for the analysis of the Fermi level (methods run: r²SCAN) used 80 vCPU-minutes.", "A calculation may also rest on runs that weren't added for it."]}}